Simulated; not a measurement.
{"formula": "SrAl2O4", "space_group": "Ama2", "property": "dielectric response", "method": {"name": "r²SCAN perturbation theory, at 0 K", "program": "dft", "known_error": "In our tests against measurements, in r²SCAN, electronic permittivities of main-group and closed-shell compounds were typically 4% too high (65 crystals)."}, "notes": ["The indices and the reflectance, at normal incidence, hold well below the gap and above the vibrations, and the polarisability is by Clausius and Mossotti's relation. A single permittivity is a mean over directions, and the single index and the reflectance follow from the mean electronic permittivity. The principal indices are listed lowest first, and the birefringence is their spread.", "Tensors have x along a and y in the plane of a and b, and a Born tensor is that of the atom at its site's listed position, with a row for each direction of the field. An element's sites are numbered in the structure's order.", "The listed frequencies are harmonic, at Γ and transverse, with each degenerate set given once, and a negative one is imaginary. Stability away from Γ wasn't calculated.", "The remaining notes are on the crystal's structure and ground state.", "The gap in r²SCAN is typically 20 to 30% too narrow, by our tests."], "caution": "Some of these results are doubtful; see the notes after them.", "structure": {"cell": {"a": 8.49, "b": 8.859, "c": 5.127}, "sites": [["Sr", "4b", 0.25, 0.0043, 0], ["Al", "8c", 0.054, 0.1744, 0.4664], ["O", "4a", 0, 0, 0.3334], ["O", "4b", 0.25, 0.2033, 0.3744], ["O", "8c", 0.0449, 0.1774, 0.8085]], "relaxed_in": "r²SCAN", "starting_structure": "a calculated one from the Open Quantum Materials Database"}, "values": {"static_permittivity": null, "electronic_permittivity": 2.75, "ionic_permittivity": null, "refractive_index": 1.66, "principal_refractive_indices": [1.656, 1.659, 1.663], "birefringence": 0.007, "reflectance_below_the_gap": 0.061, "electronic_polarisability_Å3_per_formula_unit": 8.49, "static_permittivity_tensor": null, "electronic_permittivity_tensor": [[2.75, 0, 0], [0, 2.76, 0], [0, 0, 2.74]], "born_charges_e": [{"site": "Sr", "mean": 2.46, "tensor": [[2.65, 0, 0], [0, 2.48, 0], [0, 0.05, 2.25]]}, {"site": "Al", "mean": 2.47, "tensor": [[2.36, 0.02, -0.02], [-0.02, 2.47, 0.06], [0.01, -0.02, 2.59]]}, {"site": "O1", "mean": -1.85, "tensor": [[-1.65, -0.37, 0], [-0.33, -2.25, 0], [0, 0, -1.65]]}, {"site": "O2", "mean": -1.88, "tensor": [[-2.42, 0, 0], [0, -1.66, -0.19], [0, -0.16, -1.55]]}, {"site": "O3", "mean": -1.84, "tensor": [[-1.65, 0.32, 0.16], [0.29, -1.75, -0.11], [0.11, -0.08, -2.12]]}], "infrared_active_frequencies_cm-1": [-22, 38, 113, 124, 139, 144, 157, 196, 239, 287, 295, 343, 360, 387, 392, 430, 438, 451, 466, 591, 592, 642, 667, 687, 775, 810, 814, 851, 872, 884], "permittivity_that_each_adds": null, "other_optical_frequencies_cm-1": [139, 154, 264, 300, 399, 494, 637, 808, 932], "highest_polar_longitudinal_frequency_cm-1": 949}, "measured": ["Measured on Sr(AlO2)2 (P21): refractive index 1.663 (at 589 nm, greatest principal value).", "Measured on Sr(AlO2)2 (P21): refractive index 1.649 (at 589 nm, least principal value)."], "ground_state": {"method": "r²SCAN", "program": "dft", "energy_above_hull_meV_per_atom": 15, "magnetic_order": "none"}, "notes_on_the_results": {"notes": ["The static permittivity is too unsure to count as a result. A polar vibration, at 22i cm⁻¹, is too near zero to tell whether the crystal would distort, since for such a vibration a real frequency under 30 cm⁻¹ can't be told from an imaginary one. From the electrons and the real vibrations alone, the static permittivity would be 8.16 along a, 7.70 along b and 7.28 along c, with a mean of 7.71. That leaves out a polar vibration that came out imaginary or at zero, so a real crystal's value may be far higher for a field along that vibration's dipole.", "The lowest optical vibration's kinetic energy is 68% O, 21% Al and 11% Sr, and the highest one's 79% O and 21% Al.", "By site, the lowest vibration's kinetic energy is 51% O3, 21% Al, 15% O1 and 11% Sr.", "The remaining notes are on the crystal's structure and ground state.", "The crystal lies 15 meV per atom above another structure of this formula, a measured one (COD 2002284) in space group P2_1."]}, "run_times": {"this_property": ["r²SCAN DFPT Γ-point phonons, permittivity and Born charges with their ground state (14 atoms, 48 k-points, further k-points of its own for the field's response): 27 s on 16 vCPUs (AMD EPYC)."]}}